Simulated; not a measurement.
{"formula": "CsZnVCl6", "space_group": "C2", "property": "band gap", "method": {"name": "HSE06, without phonons or spin–orbit coupling", "program": "dft", "known_error": "In our tests on 44 magnetic insulators of 3d metals, HSE06 missed the measured gap, mostly an edge of absorption, by 0.7 eV on average, and was usually too wide."}, "notes": ["Whether the gap is direct is judged in the zone of the magnetic cell, which is twice as large as the crystal's primitive cell and folds its bands.", "Excitations within a partly filled d shell can absorb light far below this gap.", "The remaining notes are on the crystal's structure and ground state.", "r²SCAN+U+rVV10 can choose the wrong magnetic order, or give one to a crystal that really has none.", "With a U, an order of the d orbitals can distort a crystal far more than it really does."], "caution": "The crystal's structure or ground state is in some doubt; see the notes after the results.", "structure": {"cell": {"a": 6.295, "b": 10.832, "c": 7.776, "beta": 90.59}, "sites": [["Cs", "2a", 0, 0, 0], ["Zn", "2b", 0, 0.3309, 0.5], ["V", "2b", 0, 0.6671, 0.5], ["Cl", "4c", 0.1252, 0.5015, 0.6798], ["Cl", "4c", 0.1786, 0.8114, 0.6786], ["Cl", "4c", 0.1883, 0.1801, 0.6759]], "relaxed_in": "r²SCAN+U+rVV10 (U = 1 eV on V)", "starting_structure": "a calculated one from the Alexandria database"}, "values": {"band_gap_eV": 3.03, "gap_type": "indirect, but nearly direct", "least_direct_gap_eV": 3.04, "sizes_of_the_largest_moments_within_atomic_spheres_μB": {"V": 1.75}}, "ground_state": {"method": "r²SCAN+U+rVV10", "program": "dft", "energy_above_hull_meV_per_atom": 46, "band_gap_eV": 1.59, "magnetic_order": "antiferromagnetic"}, "notes_on_the_results": {"notes": ["The remaining notes are on the crystal's structure and ground state.", "The crystal's relaxation began in space group P312 with 9 atoms in the primitive cell, and didn't keep that symmetry."]}, "run_times": {"this_property": ["HSE06 single point with band energies (18 atoms, 18 k-points, bands at 6 k-points, spin-polarised): 85 s on 32 vCPUs (Intel Xeon)."]}}